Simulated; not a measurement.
{"formula": "SrGeP2", "space_group": "I-42d", "property": "band gap under pressure", "method": {"name": "r²SCAN, from cells of slightly less and more volume with the shape and atoms relaxed, at 0 K", "program": "dft", "known_error": "In our tests of r²SCAN on nine mostly stiff crystals without moments, the gap's dE/d ln V was on average 1.0 eV from the measured one and its dE/dP 7 meV per GPa, though a soft crystal's error per GPa can be many times that."}, "structure": {"cell": {"a": 6.961, "c": 8.03}, "sites": [["Sr", "4a", 0, 0, 0], ["Ge", "4b", 0, 0, 0.5], ["P", "8d", 0.3332, 0.25, 0.125]], "relaxed_in": "r²SCAN", "starting_structure": "a calculated one from the Alexandria database"}, "values": {"gap_slope_with_pressure_meV_per_GPa": -48.4, "gap_slope_with_log_volume_eV": 2.23, "least_direct_gap_slope_with_log_volume_eV": 6.32, "hydrostatic_bulk_modulus_GPa": 46.1}, "ground_state": {"method": "r²SCAN", "program": "dft", "energy_above_hull_meV_per_atom": 63, "band_gap_eV": 0.96, "magnetic_order": "none"}, "notes_on_the_results": {"notes": ["With 2% less and more volume (steps of 0.02 in ln V), and the shape and atoms relaxed, the pressure changes by +0.96 and −0.88 GPa, which is a bulk modulus of 46.1 GPa. Each 1% of volume changes a by 0.11% and c by 0.78%.", "The r²SCAN gap changes by −46 meV when squeezed and by +43 meV when stretched, so dE/d ln V is 2.23 eV and dE/dP is −48.4 meV per GPa.", "The least direct gap changes by −129 meV when squeezed and by +123 meV when stretched, so its dE/d ln V is 6.32 eV and its dE/dP is −137.1 meV per GPa.", "The remaining notes are on the crystal's structure and ground state.", "At its size, the gap in r²SCAN is typically 20 to 40% too narrow, by our tests, and can be under half the real one."]}, "run_times": {"this_property": ["r²SCAN relaxation in a fixed cell, 5 runs (8 atoms, 192 k-points): from 14 s (1 step) to 33 s (3 steps) on 4 vCPUs (Intel Xeon), summing to 1.8 min.", "r²SCAN single point with band energies, 3 runs (8 atoms, bands at 39 k-points): from 13 s to 16 s (both of those: 75 k-points) on 4 vCPUs (Intel Xeon), summing to 43 s.", "Together these used 10 vCPU-minutes."]}}